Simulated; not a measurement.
{"formula": "CrP", "space_group": "Pnma", "property": "Bader charges", "method": {"name": "r²SCAN, with Bader's analysis of the density", "program": "our DFT code", "known_error": "In our tests on over 100 crystals, our DFT code's and VASP's mean charges of an element differed by 0.01 e in the median, and by about 0.3 e at most, in perchlorates, where our DFT code's match a calculation with all the electrons."}, "notes": ["A Bader charge is not an oxidation state: in a salt it's usually smaller, and in an alloy it also counts how the atoms share the space.", "Our own script averages the atoms' charges, and gives any maximum of the density on a bond between two like atoms of a non-metal or metalloid to those atoms.", "Electrons between the atoms, as in an electride, count as an atom's unless the density has a maximum there.", "The remaining notes are on the crystal's structure and ground state.", "A non-collinear magnetic order, of which none was calculated, may be lower.", "r²SCAN can give a metal moments that are too large, or that the real one lacks, and can choose the wrong order."], "caution": "The crystal's structure or ground state is in some doubt; see the notes after the results.", "structure": {"cell": {"a": 5.367, "b": 3.481, "c": 5.963}, "sites": [["Cr", "4c", 0.0123, 0.25, 0.2078], ["P", "4c", 0.1995, 0.25, 0.5785]], "relaxed_in": "r²SCAN", "starting_structure": "a calculated one from the Materials Project"}, "values": {"mean_charges_e": {"Cr": 1.01, "P": -1.01}, "mean_basin_volumes_Å3": {"Cr": 9.9, "P": 18.0}}, "ground_state": {"method": "r²SCAN", "program": "our DFT code", "energy_above_hull_meV_per_atom": 0, "magnetic_order": "antiferromagnetic"}, "notes_on_the_results": {"notes": ["The remaining notes are on the crystal's structure and ground state.", "Learned potentials relaxed some other structures of this formula and put them higher, and DFT didn't calculate them, so one may still be lower."]}, "run_times": {"this_property": ["Our DFT code, r²SCAN single point with Bader charges (8 atoms, 792 k-points, spin-polarised): 38 s on 16 vCPUs (Intel Xeon)."]}}